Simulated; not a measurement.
{"formula": "Cs2LiScBr6", "space_group": "R-3m", "property": "electric field gradients and quadrupole couplings", "method": {"name": "r²SCAN+rVV10", "program": "dft", "known_error": "In our tests on 74 crystals, 83 quadrupole couplings of various elements lay typically 10% from the measured ones, and within 25% four times in five, though small ones can be far off."}, "notes": ["The gradients are for atoms at rest. Vzz is the tensor's principal value of largest size. A coupling is the size of eQVzz/h, for the isotope's tabulated quadrupole moment Q (Stone, IAEA, INDC(NDS)-0833, 2021). A site's number counts its element's sites in the structure's order.", "The remaining notes are on the crystal's structure and ground state.", "The gap of a halide in r²SCAN+rVV10 is typically 25 to 35% too narrow, by our tests."], "values": {"sites": {"Cs1": {"Vzz_1e21_V_per_m2": 2.18, "asymmetry": 0.0, "isotope": "133Cs", "quadrupole_coupling_size_MHz": 0.181, "highest_NQR_line_MHz": 0.039}, "Cs2": {"Vzz_1e21_V_per_m2": 0.48, "asymmetry": 0.0, "isotope": "133Cs", "quadrupole_coupling_size_MHz": 0.039, "highest_NQR_line_MHz": 0.008}, "Li1": {"Vzz_1e21_V_per_m2": 0.0}, "Li2": {"Vzz_1e21_V_per_m2": 0.032, "asymmetry": 0.0, "isotope": "7Li", "quadrupole_coupling_size_MHz": 0.031, "highest_NQR_line_MHz": 0.015}, "Sc": {"Vzz_1e21_V_per_m2": -0.127, "asymmetry": 0.0, "isotope": "45Sc", "quadrupole_coupling_size_MHz": 0.676, "highest_NQR_line_MHz": 0.145}, "Br1": {"Vzz_1e21_V_per_m2": 10.7, "asymmetry": 0.47, "Vzz_axis": "towards a neighbouring Sc", "isotope": "79Br", "quadrupole_coupling_size_MHz": 79.9, "highest_NQR_line_MHz": 41.4}, "Br2": {"Vzz_1e21_V_per_m2": 13.6, "asymmetry": 0.0, "Vzz_axis": "along its bonds to Li and Sc", "isotope": "79Br", "quadrupole_coupling_size_MHz": 102, "highest_NQR_line_MHz": 50.8}}}, "structure": {"cell": {"a": 7.585, "c": 37.823}, "sites": [["Cs", "6c", 0, 0, 0.1256], ["Cs", "6c", 0, 0, 0.2915], ["Li", "3a", 0, 0, 0], ["Li", "3b", 0, 0, 0.5], ["Sc", "6c", 0, 0, 0.4145], ["Br", "18h", 0.162, 0.838, 0.4564], ["Br", "18h", 0.1652, 0.8348, 0.625]], "relaxed_in": "r²SCAN+rVV10", "starting_structure": "a calculated one from the Alexandria database"}, "ground_state": {"method": "r²SCAN+rVV10", "program": "dft", "energy_above_hull_meV_per_atom": 0, "magnetic_order": "none"}, "notes_on_the_results": {"notes": ["By Löwdin's projections, Br1's p orbital along the axis of Vzz holds 1.76 electrons, and the two across it 1.85 each on average; Br2's p orbital along the axis of Vzz holds 1.77 electrons, and the two across it 1.85 each on average. These counts move charge from anions to cations, so they compare only between sites with like neighbours, and to about 0.03 electron. In our tests an imbalance of under 0.2 electron followed the gradient poorly.", "At Li1, Vzz is under 0.005 in size, and is counted as zero."]}, "run_times": {"this_property": ["r²SCAN+rVV10 single point with electric field gradients (20 atoms, 64 k-points): 22 s on 16 vCPUs (Intel Xeon).", "r²SCAN+rVV10 single point (20 atoms, 64 k-points): 30 s on 16 vCPUs (Intel Xeon).", "Together these used 14 vCPU-minutes."]}}